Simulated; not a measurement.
{"formula": "RbCd(NO2)3", "space_group": "R3", "property": "electronic permittivity and Born charges", "method": {"name": "HSE06 perturbation theory, with the ions held, on the structure from r²SCAN", "program": "dft", "known_error": "In our tests of HSE06 on 19 crystals without moments, the electronic permittivity was typically 2% from the measured one, and at worst 35% too low."}, "notes": ["The indices and the reflectance, at normal incidence, hold well below the gap and above the vibrations, and the polarisability is by Clausius and Mossotti's relation. A single permittivity is a mean over directions, and the single index and the reflectance follow from the mean electronic permittivity. The principal indices are listed lowest first, and the birefringence is their spread.", "Tensors have x along a and y in the plane of a and b, and a Born tensor is that of the atom at its site's listed position, with a row for each direction of the field. An element's sites are numbered in the structure's order.", "The structure's stability wasn't tested in HSE06.", "The remaining notes are on the crystal's structure and ground state.", "The gap in r²SCAN is typically 20 to 30% too narrow, by our tests."], "caution": "The crystal's structure or ground state is in some doubt; see the notes after the results.", "values": {"electronic_permittivity": 2.61, "refractive_index": 1.62, "principal_refractive_indices": [1.611, 1.617, 1.617], "birefringence": 0.006, "reflectance_below_the_gap": 0.055, "electronic_polarisability_Å3_per_formula_unit": 12.9, "electronic_permittivity_tensor": [[2.62, 0, 0], [0, 2.62, 0], [0, 0, 2.6]], "born_charges_e": [{"site": "Rb", "mean": 1.32, "tensor": [[1.31, 0, 0], [0, 1.31, 0], [0, 0, 1.34]]}, {"site": "Cd", "mean": 2.35, "tensor": [[2.37, 0.03, 0], [-0.03, 2.37, 0], [0, 0, 2.32]]}, {"site": "N", "mean": 0.89, "tensor": [[1.2, 0.82, 0.97], [0.74, 0.69, 0.69], [1.06, 0.45, 0.79]]}, {"site": "O1", "mean": -1.08, "tensor": [[-1.06, -0.92, -0.16], [-0.27, -1.43, 0.15], [-0.55, -0.46, -0.74]]}, {"site": "O2", "mean": -1.04, "tensor": [[-0.69, 0.23, 0.04], [-0.32, -1.16, 0.95], [0.59, 0.31, -1.26]]}]}, "structure": {"cell": {"a": 7.627, "c": 9.189}, "sites": [["Rb", "3a", 0, 0, 0], ["Cd", "3a", 0, 0, 0.4649], ["N", "9b", 0.1719, 0.3877, 0.3082], ["O", "9b", 0.0032, 0.2339, 0.2833], ["O", "9b", 0.1091, 0.7329, 0.4137]], "relaxed_in": "r²SCAN", "starting_structure": "a measured one from the Crystallography Open Database"}, "ground_state": {"method": "r²SCAN", "program": "dft", "energy_above_hull_meV_per_atom": 98, "magnetic_order": "none"}, "notes_on_the_results": {"notes": ["The remaining notes are on the crystal's structure and ground state.", "Learned potentials relaxed some other structures of this formula and put them higher, and DFT didn't calculate them, so one may still be lower."]}, "run_times": {"this_property": ["HSE06 single point (11 atoms, 32 k-points): 11 s on 16 vCPUs (AMD EPYC).", "HSE06 DFPT permittivity and Born charges with their ground state (11 atoms, 32 k-points, further k-points of its own for the field's response): 32 s on 16 vCPUs (AMD EPYC).", "Together these used 11 vCPU-minutes."]}}